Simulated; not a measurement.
{"series": "desorption of a radical, as the face changes (reaction: Cl* → Cl(g); crystal: AlN; cover of the other sites: H; other atom's group: H)", "what_changes": "the face", "about": "These values are gathered from the members' own records, and the series may have further members that aren't given here. A pair of members is compared in the methods that have both. The methods disagree on it if two put it in opposite orders, each by more than any stated margin, and it's otherwise too close to tell if one is within that margin. Signs are counted likewise. A percentage is null where the mean size is within the margin. Agreement between methods doesn't show that they're right.", "quantities": [{"quantity": "the desorption energy, in eV", "methods_and_checks": ["Plane-wave PAW DFT on slabs in the DFT code, with no zero-point terms. A learned potential proposed the structures, r²SCAN+rVV10 converged them, and any other method is a single point on those. Too few measurements were found to check this sort of step. Against the measured barrier to methyl's desorption from GaAs(001), whose face and coverage needn't be ours, r²SCAN+rVV10 was 0.37 eV too low (19% of its size). On the same structures the error was 0.26 eV (13%) in HSE06-D3(BJ), 0.36 eV (18%) in rev-vdW-DF2, 0.74 eV (38%) in RPBE. RPBE has no dispersion term, so can put a state that dispersion binds, as it does a large adsorbed molecule, far too high. The methods' agreement is therefore also counted without it."], "members": [{"member": "(0001), at a surface Al atom, with one top atom in four uncovered", "r²SCAN+rVV10": 5.29, "HSE06-D3(BJ)": 5.37, "rev-vdW-DF2": 5.16, "RPBE": 4.7, "ωB97M-V": 5.56}, {"member": "(0001)-2×2 with N adatoms, at a surface Al atom", "r²SCAN+rVV10": 5.66, "HSE06-D3(BJ)": 5.73, "rev-vdW-DF2": 5.5, "RPBE": 5.02, "ωB97M-V": 5.95}], "agreement": {"margin": 0.03, "all methods but RPBE": {"on_each_member's_sign": {"agree": 2, "disagree": 0}, "on_each_pair's_order": {"agree": 1, "disagree": 0}}, "all methods": {"on_each_member's_sign": {"agree": 2, "disagree": 0}, "on_each_pair's_order": {"agree": 1, "disagree": 0}}, "HSE06-D3(BJ) against r²SCAN+rVV10": {"on_each_member's_sign": {"agree": 2, "disagree": 0}, "on_each_pair's_order": {"agree": 1, "disagree": 0}, "mean_difference": 0.075, "mean_absolute_difference_as_percent_of_the_mean_size": 1.4, "mean_absolute_difference_in_changes_between_members_as_percent_of_their_mean_size": 2.7}, "rev-vdW-DF2 against r²SCAN+rVV10": {"on_each_member's_sign": {"agree": 2, "disagree": 0}, "on_each_pair's_order": {"agree": 1, "disagree": 0}, "mean_difference": -0.145, "mean_absolute_difference_as_percent_of_the_mean_size": 2.6, "mean_absolute_difference_in_changes_between_members_as_percent_of_their_mean_size": 8.1}, "ωB97M-V against r²SCAN+rVV10": {"on_each_member's_sign": {"agree": 2, "disagree": 0}, "on_each_pair's_order": {"agree": 1, "disagree": 0}, "mean_difference": 0.28, "mean_absolute_difference_as_percent_of_the_mean_size": 5.1, "mean_absolute_difference_in_changes_between_members_as_percent_of_their_mean_size": 5.4}, "RPBE against r²SCAN+rVV10": {"on_each_member's_sign": {"agree": 2, "disagree": 0}, "on_each_pair's_order": {"agree": 1, "disagree": 0}, "mean_difference": -0.615, "mean_absolute_difference_as_percent_of_the_mean_size": 11.2, "mean_absolute_difference_in_changes_between_members_as_percent_of_their_mean_size": 13.5}}}]}